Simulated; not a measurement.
{"formula": "LaAg2Zn4", "space_group": "I4/mmm", "property": "Bader charges", "method": {"name": "r²SCAN, with Bader's analysis of the density", "program": "our DFT code", "known_error": "In our tests on over 100 crystals, our DFT code's and VASP's mean charges of an element differed by 0.01 e in the median, and by about 0.3 e at most, in perchlorates, where our DFT code's match a calculation with all the electrons."}, "notes": ["A Bader charge is not an oxidation state: in a salt it's usually smaller, and in an alloy it also counts how the atoms share the space.", "Our own script averages the atoms' charges, and gives any maximum of the density on a bond between two like atoms of a non-metal or metalloid to those atoms.", "Electrons between the atoms, as in an electride, count as an atom's unless the density has a maximum there."], "structure": {"cell": {"a": 6.829, "c": 5.424}, "sites": [["La", "2a", 0, 0, 0], ["Ag", "4d", 0, 0.5, 0.25], ["Zn", "8h", 0.3129, 0.3129, 0]], "relaxed_in": "r²SCAN", "starting_structure": "a calculated one from the Alexandria database"}, "values": {"mean_charges_e": {"La": 1.39, "Ag": -0.34, "Zn": -0.18}, "mean_basin_volumes_Å3": {"La": 22.1, "Ag": 19.2, "Zn": 16.5}}, "ground_state": {"method": "r²SCAN", "program": "our DFT code", "energy_above_hull_meV_per_atom": 34, "magnetic_order": "none"}, "run_times": {"this_property": ["Our DFT code, r²SCAN single point with Bader charges (7 atoms, 9×9×9 k-mesh): 20 s on 4 vCPUs (AMD EPYC)."]}}